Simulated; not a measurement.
{"formula": "La6RuRhIr2", "space_group": "R3", "property": "Bader charges", "method": {"name": "r²SCAN, with Bader's analysis of the density", "program": "our DFT code", "known_error": "In our tests on over 100 crystals, our DFT code's and VASP's mean charges of an element differed by 0.01 e in the median, and by about 0.3 e at most, in perchlorates, where our DFT code's match a calculation with all the electrons."}, "notes": ["A Bader charge is not an oxidation state: in a salt it's usually smaller, and in an alloy it also counts how the atoms share the space.", "Our own script averages the atoms' charges, and gives any maximum of the density on a bond between two like atoms of a non-metal or metalloid to those atoms.", "Electrons between the atoms, as in an electride, count as an atom's unless the density has a maximum there.", "The values leave out spin–orbit coupling."], "values": {"mean_charges_e": {"La": 1.19, "Ru": -1.69, "Rh": -1.63, "Ir": -1.9}, "mean_basin_volumes_Å3": {"La": 27.3, "Ru": 31.6, "Rh": 31.8, "Ir": 33.8}}, "structure": {"cell": {"a": 7.222, "c": 19.573}, "sites": [["La", "9b", -0.0029, 0.6621, 0], ["La", "9b", -0.0003, 0.33, 0.5015], ["Ru", "3a", 0, 0, 0.5882], ["Rh", "3a", 0, 0, 0.0863], ["Ir", "3a", 0, 0, 0.2483], ["Ir", "3a", 0, 0, 0.7503]], "relaxed_in": "r²SCAN", "starting_structure": "a calculated one from the Alexandria database"}, "ground_state": {"method": "r²SCAN", "program": "our DFT code", "energy_above_hull_meV_per_atom": 36, "magnetic_order": "none"}, "run_times": {"this_property": ["Our DFT code, r²SCAN single point with Bader charges (10 atoms, 7×7×7 k-mesh): 18 s on 16 vCPUs (AMD EPYC)."]}}